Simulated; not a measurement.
{"material": "amorphous TiO₂", "defect": "interstitial N", "method": "These results are calculated by density functional theory, in the hybrid HSE06 unless a key names another functional. The film is modelled by 6 periodic cells, with no surface, which were chosen from 8 for a low energy and a wide gap. First the learned potential PET-MAD-S 1.6 quenched them from the melt at about 50 K/ps, with springs to keep hot anions from pairing. r²SCAN then aged each by keeping whichever of over 100 local disturbances lowered it, and r²SCAN+rVV10 relaxed it to zero stress. Plain r²SCAN then relaxed its atoms once more. Each site is a random hollow of a cell. The film only relaxes about the defect, and isn't melted or annealed with it, so an impurity that was there during growth may be bonded otherwise. The search can move the defect by a bond or more, and to another place at each charge. Our plane-wave PAW DFT code relaxed each charge at fixed volume and spin, first in r²SCAN (500 eV) from distorted starts and from the neighbouring charges' structures, and then in HSE06 (450 eV) from the best of those, at Γ. Spin–orbit coupling and zero-point motion are left out. Charged cells have Kumagai and Oba's correction, and vertical levels that of Gake et al., both in our own code, with the film's dielectric constants from perturbation theory in r²SCAN, at Γ in one to three of its cells.", "known_error": "In our tests, mostly on vacancies, H and main-group guests in oxides and nitrides, a site's thermodynamic level in HSE06 moved by 0.05 eV in VASP at the same structures (root mean square), by 0.2 in a cell four times as large, and by 0.2 with 60% more starts, which moved a mean of six sites by 0.1. Most hardly moved, and a few by 1 eV or more. Those starts moved HSE06's vertical levels by 0.4 eV, and formation energies in both HSE06 and r²SCAN by 0.2, apart from two sites in Si₃N₄. Where we compared them, HSE06's gaps of such cells lay from about 1.5 eV under measured ones (SiO₂ and AlN) to about 1 over (Nb₂O₅), so whether a level near an edge is in a real film's gap isn't settled.", "check_against_measurements": "In HSE06, eleven vertical levels in amorphous oxides were 0.9 eV from measured absorption, photoemission and detrapping energies (root mean square), which misses our bar of 0.6, though an absorption also has the attraction that these leave out. The error in a change was 1.2 eV, against 2.1 for predicting none. HSE06's thermodynamic levels in two silicate glasses failed against redox potentials in melts: under 80% of pairs were in order, and changes were worse than predicting none. A melt compensates each charge and these cells don't, and the errors follow the defect's charge, by about 1 eV for each unit.", "warnings": [], "definitions": "A level is the Fermi level at which two relaxed charges are equal in energy, whatever barrier lies between them. A vertical level keeps the atoms of its first charge, and has no attraction between electron and hole. Each method's edges are its own highest filled and lowest empty levels of the same cell with nothing added. They can be tail states, and they and the film's own traps can lie on the miscoordinated atoms that a fast quench leaves. U is the level at which a charge gains an electron less that at which it loses one. It is given only at sites where every carrier is on or beside the defect, so its mean needn't be the difference of the mean levels. A carrier counts as spread if under about half of it lies in a sphere of 15 atoms' volume. So small a cell can't hold a shallow, hydrogen-like state. A state with no unpaired electron is spin-restricted. Each method has its own state of each charge, which is the lowest that it found, except that one with a spread carrier has to be 0.7 eV lower to count, and one with a carrier trapped elsewhere 0.5 eV. Charges that weren't tried can be lower, as the film itself can trap further carriers. A bond is any contact within 0.45 Å of the covalent radii's sum that no third atom bridges at over 80°. Formation energies have the Fermi level at the method's own valence edge, and exchange atoms with N₂ molecules. They leave out what the glass itself gained, where undoing the defect shows a gain.", "charges_tried": ["+1", "0", "−1", "−2", "−3"], "sites": 6, "levels": [{"charges": "+1/0", "above_valence_edge_in_hse06_ev": {"mean": 2.35, "standard_deviation": 0.16, "sites": 6}, "below_conduction_edge_in_hse06_ev": {"mean": 1.9, "standard_deviation": 0.13, "sites": 6}, "above_valence_edge_by_site_in_hse06_ev": [2.26, 2.53, 2.49, 2.43, 2.18, 2.19], "above_valence_edge_in_r2scan_ev": {"mean": 1.55, "standard_deviation": 0.13, "sites": 6}}, {"charges": "0/−1", "above_valence_edge_in_hse06_ev": {"mean": 2.92, "standard_deviation": 0.27, "sites": 6}, "below_conduction_edge_in_hse06_ev": {"mean": 1.32, "standard_deviation": 0.29, "sites": 6}, "above_valence_edge_by_site_in_hse06_ev": [2.86, 2.87, 2.69, 3.22, 2.61, 3.26], "above_valence_edge_in_r2scan_ev": {"mean": 2.07, "standard_deviation": 0.21, "sites": 6}}, {"charges": "−1/−2", "above_valence_edge_in_hse06_ev": {"mean": 3.77, "standard_deviation": 0.29, "sites": 6}, "below_conduction_edge_in_hse06_ev": {"mean": 0.47, "standard_deviation": 0.27, "sites": 6}, "above_valence_edge_by_site_in_hse06_ev": [3.88, 3.93, 3.63, 4.01, 3.9, 3.25], "above_valence_edge_in_r2scan_ev": {"mean": 2.9, "standard_deviation": 0.19, "sites": 6}, "notes_on_hse06": ["At 2 of the 6 sites neither charge is the lowest anywhere in the gap.", "At 1 of the 6 sites the spin changes on the atoms beside the N, and hardly on the N itself."]}, {"charges": "−2/−3", "above_valence_edge_in_hse06_ev": {"mean": 2.43, "standard_deviation": 0.62, "sites": 6}, "below_conduction_edge_in_hse06_ev": {"mean": 1.81, "standard_deviation": 0.6, "sites": 6}, "above_valence_edge_by_site_in_hse06_ev": [3.61, 2.54, 2.38, 2.16, 1.94, 1.95], "above_valence_edge_where_all_carriers_are_on_or_beside_the_defect_in_hse06_ev": {"mean": 2.19, "standard_deviation": 0.26, "sites": 5}, "above_valence_edge_in_r2scan_ev": {"mean": 1.73, "standard_deviation": 0.71, "sites": 6}, "notes_on_hse06": ["At 1 of the 6 sites a carrier lies mainly on the film's atoms beyond the defect's first neighbours at charge −3, in a trap that the film has anyway or that the defect made.", "At 1 of the 6 sites the spin changes on the atoms beside the N, and hardly on the N itself."]}, {"charges": "0/−2", "above_valence_edge_in_hse06_ev": {"mean": 3.34, "standard_deviation": 0.16, "sites": 6}, "below_conduction_edge_in_hse06_ev": {"mean": 0.9, "standard_deviation": 0.16, "sites": 6}, "above_valence_edge_by_site_in_hse06_ev": [3.37, 3.4, 3.16, 3.62, 3.25, 3.26], "above_valence_edge_in_r2scan_ev": {"mean": 2.48, "standard_deviation": 0.1, "sites": 6}}, {"charges": "−1/−3", "above_valence_edge_in_hse06_ev": {"mean": 3.1, "standard_deviation": 0.38, "sites": 6}, "below_conduction_edge_in_hse06_ev": {"mean": 1.14, "standard_deviation": 0.36, "sites": 6}, "above_valence_edge_by_site_in_hse06_ev": [3.75, 3.23, 3.0, 3.09, 2.92, 2.6], "above_valence_edge_where_all_carriers_are_on_or_beside_the_defect_in_hse06_ev": {"mean": 2.97, "standard_deviation": 0.24, "sites": 5}, "above_valence_edge_in_r2scan_ev": {"mean": 2.31, "standard_deviation": 0.41, "sites": 6}, "notes_on_hse06": ["At 1 of the 6 sites a carrier lies mainly on the film's atoms beyond the defect's first neighbours at charge −3, in a trap that the film has anyway or that the defect made."]}, {"charges": "0/−3", "above_valence_edge_in_hse06_ev": {"mean": 3.04, "standard_deviation": 0.25, "sites": 6}, "below_conduction_edge_in_hse06_ev": {"mean": 1.2, "standard_deviation": 0.22, "sites": 6}, "above_valence_edge_by_site_in_hse06_ev": [3.45, 3.11, 2.9, 3.13, 2.82, 2.82], "above_valence_edge_where_all_carriers_are_on_or_beside_the_defect_in_hse06_ev": {"mean": 2.96, "standard_deviation": 0.16, "sites": 5}, "above_valence_edge_in_r2scan_ev": {"mean": 2.23, "standard_deviation": 0.24, "sites": 6}, "notes_on_hse06": ["At 1 of the 6 sites a carrier lies mainly on the film's atoms beyond the defect's first neighbours at charge −3, in a trap that the film has anyway or that the defect made."]}], "vertical_levels": [{"from_charge": "+1", "to_charge": "0", "above_valence_edge_in_hse06_ev": {"mean": 3.53, "standard_deviation": 0.16, "sites": 5}, "below_conduction_edge_in_hse06_ev": {"mean": 0.7, "standard_deviation": 0.15, "sites": 5}, "above_valence_edge_by_site_in_hse06_ev": [3.42, 3.72, null, 3.68, 3.5, 3.35], "notes_on_hse06": ["At 1 of the 6 sites there is no value, as a carrier lay away from the defect, the orbital nearest the gap wasn't the defect's, the changed state wasn't found on it, or a calculation failed. The mean leaves such sites out."]}, {"from_charge": "0", "to_charge": "+1", "above_valence_edge_in_hse06_ev": {"mean": 1.02, "standard_deviation": 0.11, "sites": 6}, "below_conduction_edge_in_hse06_ev": {"mean": 3.22, "standard_deviation": 0.1, "sites": 6}, "above_valence_edge_by_site_in_hse06_ev": [1.04, 1.18, 0.96, 1.09, 0.85, 1.0]}, {"from_charge": "0", "to_charge": "−1", "above_valence_edge_in_hse06_ev": {"mean": 4.11, "standard_deviation": 0.23, "sites": 4}, "below_conduction_edge_in_hse06_ev": {"mean": 0.12, "standard_deviation": 0.22, "sites": 4}, "above_valence_edge_by_site_in_hse06_ev": [4.14, null, null, 4.34, 3.8, 4.15], "notes_on_hse06": ["At 2 of the 6 sites there is no value, as a carrier lay away from the defect, the orbital nearest the gap wasn't the defect's, the changed state wasn't found on it, or a calculation failed. The mean leaves such sites out.", "At 1 of the 6 sites it lies within the conduction band."]}, {"from_charge": "−1", "to_charge": "0", "above_valence_edge_in_hse06_ev": {"mean": 1.34, "standard_deviation": 0.53, "sites": 6}, "below_conduction_edge_in_hse06_ev": {"mean": 2.9, "standard_deviation": 0.55, "sites": 6}, "above_valence_edge_by_site_in_hse06_ev": [1.09, 0.76, 0.92, 2.01, 1.33, 1.94]}, {"from_charge": "−2", "to_charge": "−1", "above_valence_edge_in_hse06_ev": {"mean": 1.17, "standard_deviation": 0.98, "sites": 5}, "below_conduction_edge_in_hse06_ev": {"mean": 3.09, "standard_deviation": 0.97, "sites": 5}, "above_valence_edge_by_site_in_hse06_ev": [0.98, 0.9, 2.87, 0.72, 0.36, null], "notes_on_hse06": ["At 1 of the 6 sites there is no value, as a carrier lay away from the defect, the orbital nearest the gap wasn't the defect's, the changed state wasn't found on it, or a calculation failed. The mean leaves such sites out."]}, {"from_charge": "−2", "to_charge": "−3", "above_valence_edge_in_hse06_ev": {"mean": 3.49, "standard_deviation": 0.39, "sites": 5}, "below_conduction_edge_in_hse06_ev": {"mean": 0.75, "standard_deviation": 0.35, "sites": 5}, "above_valence_edge_by_site_in_hse06_ev": [3.85, 3.91, null, 3.45, 3.17, 3.05], "notes_on_hse06": ["At 1 of the 6 sites there is no value, as a carrier lay away from the defect, the orbital nearest the gap wasn't the defect's, the changed state wasn't found on it, or a calculation failed. The mean leaves such sites out."]}, {"from_charge": "−3", "to_charge": "−2", "above_valence_edge_in_hse06_ev": {"mean": 1.02, "standard_deviation": 0.15, "sites": 5}, "below_conduction_edge_in_hse06_ev": {"mean": 3.21, "standard_deviation": 0.13, "sites": 5}, "above_valence_edge_by_site_in_hse06_ev": [null, 1.01, 1.28, 1.01, 0.88, 0.93], "notes_on_hse06": ["At 1 of the 6 sites there is no value, as a carrier lay away from the defect, the orbital nearest the gap wasn't the defect's, the changed state wasn't found on it, or a calculation failed. The mean leaves such sites out."]}], "u_by_charge_in_hse06_ev": {"0": {"mean": 0.57, "standard_deviation": 0.32, "sites": 6}, "−1": {"mean": 0.85, "standard_deviation": 0.46, "sites": 6}, "−2": {"mean": -1.55, "standard_deviation": 0.33, "sites": 5}}, "states_in_hse06": [{"charge": "+1", "sites_by_where_its_carriers_lie": {"on or beside the defect": 6}, "sites_where_it_is_the_lowest_of_the_charges_tried_somewhere_in_the_gap": 6, "sites_by_unpaired_electrons": {"0": 5, "2": 1}, "sites_by_element_with_most_spin": {"N": 1}, "sites_with_a_new_bond_between_anions": {"N–O": 6}, "spin_on_the_added_N_where_the_state_has_unpaired_electrons": {"mean": 0.82, "sites": 1}, "bonds_of_the_added_N": {"Ti": {"mean_number": 2.2, "mean_length_angstrom": 2.15}, "O": {"mean_number": 1.2, "mean_length_angstrom": 1.25}}, "formation_energy_in_hse06_ev": {"mean": 1.13, "standard_deviation": 0.38, "sites": 6}, "formation_energy_in_r2scan_ev": {"mean": 1.76, "standard_deviation": 0.34, "sites": 6}}, {"charge": "0", "sites_by_where_its_carriers_lie": {"on or beside the defect": 6}, "sites_where_it_is_the_lowest_of_the_charges_tried_somewhere_in_the_gap": 6, "sites_by_unpaired_electrons": {"1": 6}, "sites_by_element_with_most_spin": {"N": 6}, "sites_with_a_new_bond_between_anions": {"N–O": 6}, "spin_on_the_added_N_where_the_state_has_unpaired_electrons": {"mean": 0.56, "standard_deviation": 0.08, "sites": 6}, "bonds_of_the_added_N": {"Ti": {"mean_number": 2.2, "mean_length_angstrom": 2.03}, "O": {"mean_number": 1.0, "mean_length_angstrom": 1.28}}, "formation_energy_in_hse06_ev": {"mean": 3.48, "standard_deviation": 0.27, "sites": 6}, "formation_energy_in_r2scan_ev": {"mean": 3.3, "standard_deviation": 0.25, "sites": 6}}, {"charge": "−1", "sites_by_where_its_carriers_lie": {"on or beside the defect": 6}, "sites_where_it_is_the_lowest_of_the_charges_tried_somewhere_in_the_gap": 4, "sites_by_unpaired_electrons": {"0": 6}, "sites_with_a_new_bond_between_anions": {"N–O": 6}, "bonds_of_the_added_N": {"Ti": {"mean_number": 2.3, "mean_length_angstrom": 1.98}, "O": {"mean_number": 1.0, "mean_length_angstrom": 1.38}}, "formation_energy_in_hse06_ev": {"mean": 6.4, "standard_deviation": 0.2, "sites": 6}, "formation_energy_in_r2scan_ev": {"mean": 5.37, "standard_deviation": 0.15, "sites": 6}}, {"charge": "−2", "sites_by_where_its_carriers_lie": {"on or beside the defect": 6}, "sites_where_it_is_the_lowest_of_the_charges_tried_somewhere_in_the_gap": 0, "sites_by_unpaired_electrons": {"1": 6}, "sites_by_element_with_most_spin": {"N": 5, "Ti": 1}, "sites_with_a_new_bond_between_anions": {"N–O": 1}, "spin_on_the_added_N_where_the_state_has_unpaired_electrons": {"mean": 0.67, "standard_deviation": 0.34, "sites": 6}, "bonds_of_the_added_N": {"Ti": {"mean_number": 2.8, "mean_length_angstrom": 2.01}, "O": {"mean_number": 0.2, "mean_length_angstrom": 1.4}}, "formation_energy_in_hse06_ev": {"mean": 10.16, "standard_deviation": 0.2, "sites": 6}, "formation_energy_in_r2scan_ev": {"mean": 8.27, "standard_deviation": 0.2, "sites": 6}}, {"charge": "−3", "sites_by_where_its_carriers_lie": {"on or beside the defect": 5, "some trapped elsewhere in the film": 1}, "sites_where_it_is_the_lowest_of_the_charges_tried_somewhere_in_the_gap": 6, "sites_by_unpaired_electrons": {"0": 5, "2": 1}, "sites_by_element_with_most_spin": {"Ti": 1}, "sites_with_a_new_bond_between_anions": {"N–O": 1}, "the_guests_spin_and_bonds_are_of": "the 5 of these sites with no carrier elsewhere", "bonds_of_the_added_N": {"Ti": {"mean_number": 2.8, "mean_length_angstrom": 1.9}}, "formation_energy_in_hse06_ev": {"mean": 12.59, "standard_deviation": 0.65, "sites": 6}, "formation_energy_in_r2scan_ev": {"mean": 10.0, "standard_deviation": 0.74, "sites": 6}}], "film": {"cells": 6, "atoms_in_a_cell": {"O": 72, "Ti": 36}, "atoms_of_all_its_cells_by_number_of_bonds_in_r2scan": {"O": {"2": 92, "3": 292, "4": 48}, "Ti": {"4": 3, "5": 57, "6": 137, "7": 19}}, "density_in_r2scan_rvv10_g_per_cm3": 3.85, "static_dielectric_constant_in_r2scan": 33.0, "electronic_dielectric_constant_in_r2scan": 5.6, "gap_in_hse06_ev": 4.24, "gap_in_r2scan_ev": 2.98, "cells_found_to_trap_one_hole_stably_with_nothing_added_in_hse06": "6 of 6", "level_of_that_hole_above_valence_edge_in_hse06_ev": {"mean": 1.12, "standard_deviation": 0.08, "sites": 6}, "cells_found_to_trap_one_electron_stably_with_nothing_added_in_hse06": "6 of 6", "level_of_that_electron_above_valence_edge_in_hse06_ev": {"mean": 3.54, "standard_deviation": 0.08, "sites": 6}}, "run_times": ["a batch of r²SCAN relaxations in our DFT code, 187 runs (108 to 109 atoms): 12 to 775 s each on 16 vCPUs (AMD EPYC, Intel Xeon).", "a batch of HSE06 relaxations in our DFT code, 48 runs (2 to 109 atoms): 13 to 426 s each on 16 vCPUs (AMD EPYC).", "a batch of HSE06 single points in our DFT code, 6 runs (109 atoms): 246 to 561 s each on 16 vCPUs (AMD EPYC)."]}